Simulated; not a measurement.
{"formula": "CuCr4VSe8", "space_group": "F-43m", "property": "dielectric response", "method": {"name": "r²SCAN finite displacements for the vibrations and the Born charges, by forces and Berry phases, and HSE06 perturbation theory for the electronic permittivity, at 0 K, in its magnetic order", "program": "dft", "known_error": "In our tests of this method on magnetic insulators in which HSE06 gave a value, most of them with a U, the electronic permittivity was typically 5% from the measured one (12 crystals, whose mean errors reached 10%), and the static one typically 7% (15, many measured at room temperature, whose mean errors reached 21%)."}, "notes": ["The indices and the reflectance, at normal incidence, hold well below the gap and above the vibrations, and the polarisability is by Clausius and Mossotti's relation.", "Tensors have x along a and y in the plane of a and b, and a Born tensor is that of the atom at its site's listed position, with a row for each direction of the field. An element's sites are numbered in the structure's order.", "The listed frequencies are harmonic, at Γ and transverse, with each degenerate set given once. Stability away from Γ wasn't calculated.", "The static permittivity is for a cell that keeps its shape, so it leaves out any part from a piezoelectric strain.", "The remaining notes are on the crystal's structure and ground state.", "r²SCAN can choose the wrong magnetic order, or give one to a crystal that really has none."], "caution": "Some of these results are doubtful; see the notes after them.", "structure": {"cell": {"a": 10.51}, "sites": [["Cu", "4a", 0, 0, 0], ["Cr", "16e", 0.6281, 0.6281, 0.6281], ["V", "4c", 0.25, 0.25, 0.25], ["Se", "16e", 0.3837, 0.3837, 0.3837], ["Se", "16e", 0.8671, 0.8671, 0.8671]], "relaxed_in": "r²SCAN", "starting_structure": "a calculated one from the Open Quantum Materials Database"}, "values": {"static_permittivity": 16.1, "electronic_permittivity": 12.4, "ionic_permittivity": 3.72, "refractive_index": 3.52, "principal_refractive_indices": [3.523, 3.523, 3.523], "birefringence": 0.0, "reflectance_below_the_gap": 0.311, "electronic_polarisability_Å3_per_formula_unit": 54.9, "static_permittivity_tensor": [[16.1, 0, 0], [0, 16.1, 0], [0, 0, 16.1]], "electronic_permittivity_tensor": [[12.4, 0, 0], [0, 12.4, 0], [0, 0, 12.4]], "born_charges_e": [{"site": "Cu", "mean": 0.66}, {"site": "Cr", "mean": 2.47, "tensor": [[2.47, 0.48, 0.48], [0.48, 2.47, 0.48], [0.48, 0.48, 2.47]]}, {"site": "V", "mean": 4.27}, {"site": "Se1", "mean": -2.57, "tensor": [[-2.57, -0.28, -0.28], [-0.28, -2.57, -0.28], [-0.28, -0.28, -2.57]]}, {"site": "Se2", "mean": -1.13, "tensor": [[-1.13, 0.2, 0.2], [0.2, -1.13, 0.2], [0.2, 0.2, -1.13]]}], "infrared_active_frequencies_cm-1": [97, 109, 164, 188, 251, 275, 285], "permittivity_that_each_adds": [0.47, 0.01, 0.31, 0.02, 1.5, 0.95, 0.45], "other_optical_frequencies_cm-1": [96, 138, 144, 147, 205, 221, 233, 236, 284], "highest_polar_longitudinal_frequency_cm-1": 301}, "ground_state": {"method": "r²SCAN", "program": "dft", "energy_above_hull_meV_per_atom": 19, "magnetic_order": "ferromagnetic"}, "notes_on_the_results": {"notes": ["Perturbation theory here doesn't take r²SCAN with spin, so the electronic permittivity is HSE06's, on the same structure. The DFT code puts the error of ε∞ from its k-points at 0.31, or 2.5% of its mean, which is within the 5% that we allow.", "Of the 3.72 that the ions add to the mean permittivity, 1.50 comes from the vibration at 251 cm⁻¹ (kinetic energy 74% Cr and 25% Se), 0.95 from that at 275 cm⁻¹ (44% Cr, 37% Se and 19% V) and 0.47 from that at 97 cm⁻¹ (48% Se, 35% Cu and 12% Cr). The polar vibrations' mean frequency, weighted by what each adds and taken over inverse squares, is 188 cm⁻¹.", "The lowest optical vibration's kinetic energy is 72% Se and 28% Cr, and the highest one's 47% V, 34% Cr and 19% Se.", "Where the gap without exact exchange is narrow or closed, as it is here, HSE06's electronic permittivity can be far off.", "A comparison in PBEsol, with a U of 2.8 eV on Cr and 2.4 eV on V, on the crystal relaxed again, gave no result. In PBEsol+U the gap is only 0.06 eV, under our limit of 0.1 eV, below which the response to a field may not be converged. That relaxation, and any run in PBEsol with phonons or Berry phases, count in this record's times, but not in its values.", "The remaining notes are on the crystal's structure and ground state.", "Without a U, the gap in r²SCAN of a compound with moments on an open d shell can be several times too narrow."]}, "run_times": {"this_property": ["r²SCAN finite-difference Γ-point phonons with their ground state (14 atoms, 5×5×5 k-mesh, spin-polarised): 3.7 min on 16 vCPUs (Intel Xeon).", "r²SCAN single point with Berry-phase polarisation (14 atoms, 5×5×5 k-mesh, spin-polarised): 33 s on 4 vCPUs (Intel Xeon).", "r²SCAN single point with Berry-phase polarisation, 8 runs (14 atoms, 5×5×5 k-mesh, spin-polarised): 24 to 78 s each on 16 vCPUs (Intel Xeon), summing to 6.0 min.", "HSE06 single point (14 atoms, 3×3×3 k-mesh, spin-polarised): 34 s on 16 vCPUs (Intel Xeon).", "HSE06 DFPT permittivity and Born charges with their ground state (14 atoms, 3×3×3 k-mesh, 6×6×6 k-mesh for the field's response in a reduced basis, 2×2×2 k-mesh for the exact exchange in that response, spin-polarised): 21 min on 32 vCPUs (Intel Xeon).", "PBEsol+U single point, 16 runs (14 atoms, spin-polarised): from 9 s (3×3×3 k-mesh) to 53 s (7×7×7 k-mesh) on 4 vCPUs (Intel Xeon), summing to 6.5 min.", "PBEsol+U search for the lowest filling of the orbitals, 2 runs (14 atoms, 2×2×2 k-mesh, spin-polarised, light settings): 15 to 17 s each on 4 vCPUs (Intel Xeon).", "PBEsol+U relaxation (14 atoms, 4×4×4 k-mesh, spin-polarised, 5 steps): 24 s on 4 vCPUs (Intel Xeon).", "PBEsol+U relaxation (14 atoms, 5×5×5 k-mesh, spin-polarised, 2 steps): 14 s on 16 vCPUs (Intel Xeon).", "PBEsol+U single point with band energies (14 atoms, 7×7×7 k-mesh, bands at 34 k-points, spin-polarised): 26 s on 16 vCPUs (Intel Xeon).", "PBEsol+U single point with band energies, 3 runs (14 atoms, 7×7×7 k-mesh, spin-polarised): from 60 s (bands at 4 k-points) to 90 s (bands at 19 k-points) on 4 vCPUs (Intel Xeon), summing to 3.9 min.", "Together these used 15 vCPU-hours."]}}